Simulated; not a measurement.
{"formula": "CaAgScS3", "space_group": "Cmcm", "property": "band gap", "method": {"name": "HSE06, without phonons or spin–orbit coupling, but for the values that name the coupling", "program": "dft", "known_error": "In our tests on 80 compounds of Cu or Ag, HSE06 missed the measured gap by 0.35 eV on average, and was usually too narrow."}, "notes": ["Coordinates of k are in the reciprocal axes of the conventional cell."], "structure": {"cell": {"a": 3.831, "b": 12.755, "c": 10.016}, "sites": [["Ag", "4c", 0, 0.4726, 0.25], ["Ca", "4c", 0, 0.7551, 0.25], ["Sc", "4a", 0, 0, 0], ["S", "4c", 0, 0.0963, 0.25], ["S", "8f", 0, 0.3628, 0.0509]], "relaxed_in": "r²SCAN", "starting_structure": "a calculated one from the Open Quantum Materials Database"}, "values": {"band_gap_eV": 2.23, "gap_type": "indirect", "valence_top_at": "Γ", "conduction_bottom_at": "zone-boundary point k = (0, 1, 0)", "least_direct_gap_eV": 2.38, "least_direct_gap_at": "zone-boundary point k = (0, 1, 0)", "band_gap_with_spin_orbit_eV": 2.23}, "ground_state": {"method": "r²SCAN", "program": "dft", "energy_above_hull_meV_per_atom": 125, "band_gap_eV": 1.59, "magnetic_order": "none"}, "notes_on_the_results": {"notes": ["Spin–orbit coupling doesn't change the gap in r²SCAN on this structure, and so is taken not to change HSE06's."]}, "run_times": {"this_property": ["HSE06 single point with band energies (12 atoms, 48 k-points, bands at 2 k-points): 26 s on 16 vCPUs (Intel Xeon).", "r²SCAN+SOC single point with band energies (12 atoms, 48 k-points, with a search for the band edges over many further k-points): 8 s on 16 vCPUs (AMD EPYC).", "Together these used 9.1 vCPU-minutes.", "Of these, the runs added for a study of the band edges with spin–orbit coupling (methods run: r²SCAN+SOC) used 2.1 vCPU-minutes.", "A calculation may also rest on runs that weren't added for it."]}}